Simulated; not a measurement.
{"formula": "SrNi2Ga3", "space_group": "Cmcm", "property": "optical response and colour of a metal", "method": {"name": "r²SCAN", "program": "dft", "known_error": "In our tests on 21 metals, its reflectance near 633 nm missed the measured one by 4 percentage points in the median, but by 19 to 28 in copper, TiN and AuAl₂, and in an earlier test by 38 in VN."}, "notes": ["The spectrum is that of independent particles, without local fields or spin–orbit coupling. The free electrons' damping isn't calculated, but taken as 0.1 eV. The transitions between bands are smeared by 0.1 eV, and their lifetimes, which would smooth peaks and dips, are left out.", "A reflectance is a flat surface's at normal incidence, and the colour is that of its mirror reflection in daylight. They and ε are means over polarisations. The film is free-standing and has that mean ε, and the sunlight is AM1.5G. The sphere is far smaller than the wavelength, and a value for a range is a mean over photon energy.", "The lowest plasmon is taken as the first energy at which ε₁ rises through zero with an ε₂ under 2, or under 5 if that zero is sharp. The strongest peak of energy loss can lie far higher. Over 8 eV ε₁ often grazes zero, so the plasmon can be many eV wide, and another zero could have counted. Its energy hasn't been tested against measurement."], "values": {"unscreened_plasma_energy_of_free_electrons_eV": 3.6, "least_unscreened_plasma_energy_over_polarisations_eV": 3.37, "polarisation_of_plasmon_and_onset": "along b", "lowest_plasmon_eV": 13.68, "interband_onset_eV": null, "reflectance_percent": {"450 nm": 45, "550 nm": 50, "633 nm": 49, "650 nm": 49}, "permittivity_at_633_nm": {"ε1": 1.7, "ε2": 15}, "interband_ε2": {"0.5 eV": 84, "0.75 eV": 39, "1 eV": 20, "1.25 eV": 16, "1.5 eV": 16, "2 eV": 15, "3 eV": 13, "5 eV": 7.8}, "colour_CIELAB": {"L*": 76, "a*": -1, "b*": 4, "C*": 4}, "sunlight_absorbed_by_an_opaque_piece_percent": 45, "daylight_through_a_10_nm_film_percent": 30, "width_of_hyperbolic_range_eV": 0.0, "absorption_of_a_small_sphere_in_water_um2_per_um3": {"400 to 700 nm": 17, "700 to 1350 nm": 7.2}, "mean_interband_ε2_from_800_to_2500_nm": 30}, "structure": {"cell": {"a": 10.207, "b": 7.769, "c": 5.123}, "sites": [["Sr", "4c", 0, 0.1577, 0.25], ["Ni", "8e", 0.2997, 0, 0], ["Ga", "4c", 0, 0.5667, 0.25], ["Ga", "8g", 0.1967, 0.778, 0.25]], "relaxed_in": "r²SCAN", "starting_structure": "a calculated one from the Open Quantum Materials Database"}, "ground_state": {"method": "r²SCAN", "program": "dft", "energy_above_hull_meV_per_atom": 0, "magnetic_order": "none"}, "notes_on_the_results": {"notes": ["The free electrons' plasma energy is 3.60 eV (3.6 along a, 3.8 along b and 3.4 along c). The plasmon is given for light polarised along b, where the crystal conducts best. That polarisation's ε₁ first rises through zero at 2.64 eV, but with an ε₂ of 11 that is too damped to count as a plasmon. The lowest zero that is sharp, or has little loss, is the plasmon at 13.68 eV.", "For light polarised along b, the ε₂ of the transitions between bands is already over 1 at 0.3 eV, the lowest energy that is looked at, so no onset is given. A clear window, in which it stays under 1 just above the plasmon, is looked for only where the plasmon lies under 5 eV.", "At 633 nm, by axis, ε is −2.7 + 17i along a, −2.0 + 16i along b and 9.9 + 13i along c. Depending on the polarisation, it reflects 54% along a, 52% along b and 41% along c, a contrast of 13 points.", "The absorption of a small sphere of it in water has no strong, clear peak between 0.5 and 5 eV, but rises to 62 μm² per μm³ by 5 eV. The sphere's plasmon needs ε₁ near −3.5 and a small ε₂.", "From 1.20 eV to 3.26 eV, ε₁ is negative for one polarisation and positive for another, and that is the widest of several such stretches. But to count as hyperbolic it has to be larger in size than ε₂ in both, and no such range is 0.05 eV wide. Within that stretch it comes nearest at 1.45 eV, where ε is 0.34 + 22i along a, −9.5 + 15i along b and 7.0 + 11i along c."]}, "run_times": {"this_property": ["r²SCAN single point with independent-particle optics (12 atoms, 288 k-points, 144-point k-mesh for the optics, 178 bands, k·p interpolation between the k-points): 2.5 min on 4 vCPUs (AMD EPYC)."]}}